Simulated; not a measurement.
{"formula": "Nb2W2Mo3", "space_group": "C2/m", "property": "relaxed structure and formation energy", "method": {"name": "r²SCAN", "program": "our DFT code", "known_error": "On alloys and other crystals with few anions or none in our tests, it missed measured formation enthalpies by 0.05 eV per atom and volumes by 1.5% on average. Its competing phases and elements may have used any of our builds. Put on one zero, their energies agreed within 0.13 meV per atom in nine of ten, but about one magnetic run in fifty ended in another state."}, "notes": ["A learned potential took the relaxation's first steps, and DFT finished it. No distortion of lower symmetry was looked for, except any that an order of spins or orbitals brings, so the crystal may be unstable against one.", "The values with spin–orbit coupling rest on a further run, with no atom moved. All the others leave it out.", "The hull is built from a list of measured and predicted phases of these elements, in the same method. Most of those were relaxed by a learned potential and then loosely by DFT, which in a few left the potential's cell as it was.", "In our tests the cohesive energies of 22 transition metals missed by 0.4 eV per atom on average, and a compound carries its elements' errors in proportion.", "The states at the Fermi level are averaged over about 0.1 eV.", "A label such as Mo1 counts that element's sites, in the structure's order.", "The formation energy is relative to bcc Nb, bcc W and bcc Mo.", "Our list of phases has no other structure of this formula, so none was compared."], "values": {"formation_energy_eV_per_atom": -0.076, "energy_above_hull_meV_per_atom": 31, "cohesive_energy_eV_per_atom": 6.6, "band_gap_eV": 0.0, "states_at_fermi_level_per_eV_per_atom": 0.46, "unenhanced_sommerfeld_coefficient_mJ_per_K2_per_mol_of_atoms": 1.09, "density_g_per_cm3": 12.25, "volume_Å3_per_atom": 16.29, "magnetic_order": "none", "formation_energy_with_spin_orbit_eV_per_atom": -0.069, "band_gap_with_spin_orbit_eV": 0.0, "states_at_fermi_level_with_spin_orbit_per_eV_per_atom": 0.47, "dimensions_of_bonding": 3, "is_polar": false, "nearest_neighbours_Å": {"W–Mo": 2.73, "Nb–Mo": 2.75}, "neighbours": {"Nb": "6 Mo (4 at 2.75 to 2.76 and 2 at 3.17 to 3.24 Å), 4 W (2 at 2.80, 1 at 3.16 and 1 at 3.23 Å) and 4 Nb (2 at 2.82 and 2 at 3.19 Å)", "W": "7 Mo (6 at 2.73 to 2.78 and 1 at 3.22 Å), 4 Nb (2 at 2.80, 1 at 3.16 and 1 at 3.23 Å) and 3 W (1 at 3.14 and 2 at 3.19 Å)", "Mo1": "6 Nb (4 at 2.75 and 2 at 3.24 Å), 4 W at 2.78 Å and 4 Mo (2 at 3.19 and 2 at 3.21 Å)", "Mo2": "5 W (2 at 2.73, 2 at 2.75 and 1 at 3.22 Å), 3 Nb (2 at 2.76 and 1 at 3.17 Å) and 6 Mo (2 at 2.78 and 4 at 3.15 to 3.21 Å)"}, "lowest_mixture_of_other_formulas": [{"formula": "NbWMo2", "space_group": "Fm-3m", "share_of_atoms": 0.612, "formation_energy_eV_per_atom": -0.107, "structure_is_from": "OQMD"}, {"formula": "Nb3W2Mo3", "space_group": "Immm", "share_of_atoms": 0.327, "formation_energy_eV_per_atom": -0.117, "structure_is_by_analogy": true}, {"formula": "NbW5", "space_group": "Cmmm", "share_of_atoms": 0.061, "formation_energy_eV_per_atom": -0.05, "structure_is_from": "Alexandria"}], "energy_above_that_mixture_meV_per_atom": 31}, "structure": {"cell": {"a": 10.12, "b": 3.189, "c": 7.138, "beta": 98.13}, "sites": [["Nb", "4i", 0.289, 0, 0.8543], ["W", "4i", 0.4298, 0, 0.2892], ["Mo", "2a", 0, 0, 0], ["Mo", "4i", 0.1416, 0, 0.4317]], "relaxed_in": "r²SCAN", "before_relaxation": {"source": "a calculated one from the Alexandria database", "space_group": "C2/m", "cell": {"a": 10.17, "b": 3.199, "c": 7.168, "beta": 98}, "sites": [["Nb", "4i", 0.2885, 0, 0.8543], ["W", "4i", 0.43, 0, 0.2888], ["Mo", "2a", 0, 0, 0], ["Mo", "4i", 0.1416, 0, 0.4315]]}}, "repeats": [{"of": "relaxation and ground state", "report": ["VASP relaxed Nb₂W₂Mo₃ again in r²SCAN, from our DFT code's structure but with its own starting spins, with VASP's own PAW files and energies of the elements. Our DFT code's values are in brackets.", "It has space group C2/m, with a = 10.112 Å (10.120 Å), b = 3.191 Å (3.189 Å), c = 7.135 Å (7.138 Å), β = 98.10° (98.13°), and no atom shifted by more than 0.002 Å within the cell.", "Formation energy: −0.078 eV per atom (−0.076).", "Volume: 16.28 Å³ per atom (16.29).", "Gap: 0.00 eV (0.00)."], "run_times": {"this_calculation": ["The learned potential PET-OMat, finite-difference Hessian to precondition DFT's relaxation, 2 runs (7 atoms): 12 to 13 s each on 4 vCPUs (AMD EPYC)."]}}], "notes_on_the_results": {"notes": ["The relaxed crystal is itself among the listed phases, one from Alexandria.", "No lower state came from starting with parallel spins."]}, "run_times": {"relaxation_and_ground_state": ["The learned potential PET-MAD, first guess at the structure, which DFT may not use (7 atoms): 12 s on 4 vCPUs (AMD EPYC).", "Our DFT code, r²SCAN single point, 4 runs (7 atoms): from 9 s (324 k-points, light settings) to 19 s (324 k-points, spin-polarised, light settings) on 4 vCPUs (AMD EPYC), summing to 60 s.", "Our DFT code, r²SCAN single point (7 atoms, 864 k-points): 9 s on 16 vCPUs (AMD EPYC).", "Our DFT code, r²SCAN relaxation, 2 runs (7 atoms): 12 s (384 k-points, 7 steps) and 18 s (864 k-points, 6 steps) on 16 vCPUs (AMD EPYC).", "Our DFT code, r²SCAN single point with band energies (7 atoms, 432 k-points, bands at 514 k-points): 14 s on 16 vCPUs (AMD EPYC).", "Our DFT code, r²SCAN single point with density of states (7 atoms, 162 k-points, 1,296-point k-mesh for the density of states): 9 s on 16 vCPUs (AMD EPYC).", "Our DFT code, r²SCAN+SOC single point with density of states (7 atoms, 162 k-points, 1,296-point k-mesh for the density of states): 32 s on 16 vCPUs (AMD EPYC).", "Together these used 30 vCPU-minutes."]}}